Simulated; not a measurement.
{"formula": "Ba3Cu2As4", "space_group": "C2/m", "property": "Bader charges", "method": {"name": "r²SCAN+rVV10, with Bader's analysis of the density", "program": "our DFT code", "known_error": "In our tests on over 100 crystals, our DFT code's and VASP's mean charges of an element differed by 0.01 e in the median, and by about 0.3 e at most, in perchlorates, where our DFT code's match a calculation with all the electrons."}, "notes": ["Sites are numbered by element in the order of the structure's list, and are given only where an element's atoms differ by 0.05 e or more.", "A Bader charge is not an oxidation state: in a salt it's usually smaller, and in an alloy it also counts how the atoms share the space.", "Our own script averages the atoms' charges, and gives any maximum of the density on a bond between two like atoms of a non-metal or metalloid to those atoms.", "Electrons between the atoms, as in an electride, count as an atom's unless the density has a maximum there."], "caution": "The crystal's structure or ground state is in some doubt; see the notes after the results.", "structure": {"cell": {"a": 12.22, "b": 4.283, "c": 9.177, "beta": 100.45}, "sites": [["Ba", "2a", 0, 0, 0], ["Ba", "4i", 0.3614, 0, 0.3449], ["Cu", "4i", 0.3683, 0, 0.729], ["As", "4i", 0.0895, 0, 0.3575], ["As", "4i", 0.277, 0, 0.9374]], "relaxed_in": "r²SCAN+rVV10", "starting_structure": "a calculated one from the Alexandria database"}, "values": {"mean_charges_e": {"Ba": 1.31, "Cu": -0.05, "As": -0.96}, "charges_of_unlike_sites_e": {"As1": -1.21, "As2": -0.71}, "mean_basin_volumes_Å3": {"Ba": 27.3, "Cu": 17.9, "As": 29.6}}, "ground_state": {"method": "r²SCAN+rVV10", "program": "our DFT code", "energy_above_hull_meV_per_atom": 14, "magnetic_order": "none"}, "notes_on_the_results": {"notes": ["The remaining notes are on the crystal's structure and ground state.", "The ground state's bands, in r²SCAN+rVV10, touch or overlap only slightly, and that functional can close a real gap."]}, "run_times": {"this_property": ["Our DFT code, r²SCAN+rVV10 single point with Bader charges (9 atoms, 400 k-points): 19 s on 16 vCPUs (AMD EPYC)."]}}